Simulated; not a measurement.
{"formula": "SnHPO4", "space_group": "P2_1/c", "property": "effective masses", "method": {"name": "r²SCAN+rVV10 without spin–orbit coupling or phonons, as the bare bands' conductivity masses, averaged over each edge's carriers at 300 K", "program": "The DFT code and BoltzTraP2 26.3.1", "known_error": "In our tests against HSE06 with spin–orbit coupling, r²SCAN's mean masses were 8% off for the electrons of 12 semiconductors and 13% off for the holes of nine, which were mostly too light."}, "notes": ["A carrier's mass is the harmonic mean over directions.", "The distance to the next band is the least at one k-point, among the states within 0.1 eV of the edge.", "Spin–orbit coupling on its heavy atoms can change the masses markedly.", "Coordinates of k are in the reciprocal axes of the conventional cell.", "The remaining notes are on the crystal's structure and ground state.", "The gap in r²SCAN+rVV10 is typically 20 to 30% too narrow, by our tests."], "structure": {"cell": {"a": 4.595, "b": 13.431, "c": 5.753, "beta": 98.37}, "sites": [["Sn", "4e", 0.0609, 0.1552, 0.119], ["H", "4e", 0.4118, 0.0131, 0.7093], ["P", "4e", 0.4184, 0.6506, 0.9251], ["O", "4e", 0.186, 0.7183, 0.7864], ["O", "4e", 0.3127, 0.2135, 0.4658], ["O", "4e", 0.3039, 0.59, 0.1151], ["O", "4e", 0.4878, 0.0805, 0.7699]], "relaxed_in": "r²SCAN+rVV10", "starting_structure": "a measured one from the Crystallography Open Database"}, "values": {"electron_mass_mₑ": 0.78, "electron_masses_by_direction_mₑ": {"at 8° from c": 0.61, "at 8° from the normal to the bc plane": 0.78, "along b": 1.1}, "electron_mass_within_layers_mₑ": 0.68, "electron_density_of_states_mass_mₑ": 0.78, "effective_density_of_conduction_states_at_300_K_per_cm3": 1.7e+19, "conduction_bottom_at": "zone-boundary point k = (0.5, 0, 0)", "distance_to_the_next_conduction_band_eV": 0.21, "hole_mass_mₑ": 1.3, "hole_masses_by_direction_mₑ": {"along b": 0.95, "at 7° from the normal to the ab plane": 0.98, "at 7° from a": 4.7}, "hole_mass_within_layers_mₑ": 1.6, "hole_density_of_states_mass_mₑ": 1.5, "effective_density_of_valence_states_at_300_K_per_cm3": 4.7e+19, "valence_top_at": "zone-boundary point k = (0.5, 0, 0)", "distance_to_the_next_valence_band_eV": 0.23}, "ground_state": {"method": "r²SCAN+rVV10", "program": "dft", "energy_above_hull_meV_per_atom": 0, "magnetic_order": "none"}, "run_times": {"this_property": ["r²SCAN+rVV10 single point with band energies, 6 runs (28 atoms, 30 k-points): from 12 s (bands at 65 k-points) to 28 s (bands at 260 k-points) on 16 vCPUs (AMD EPYC), summing to 2.0 min.", "BoltzTraP2, band interpolation and Boltzmann transport (28 atoms, 4 bands, 607 irreducible k-points): 19 s on 4 vCPUs (AMD EPYC).", "Together these used 34 vCPU-minutes."]}}